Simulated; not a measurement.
{"formula": "Cu2AuZn2", "space_group": "C2/m", "property": "Bader charges", "method": {"name": "r²SCAN, with Bader's analysis of the density", "program": "our DFT code", "known_error": "In our tests on over 100 crystals, our DFT code's and VASP's mean charges of an element differed by 0.01 e in the median, and by about 0.3 e at most, in perchlorates, where our DFT code's match a calculation with all the electrons."}, "notes": ["A Bader charge is not an oxidation state: in a salt it's usually smaller, and in an alloy it also counts how the atoms share the space.", "Our own script averages the atoms' charges, and gives any maximum of the density on a bond between two like atoms of a non-metal or metalloid to those atoms.", "Electrons between the atoms, as in an electride, count as an atom's unless the density has a maximum there.", "The values leave out spin–orbit coupling."], "values": {"mean_charges_e": {"Cu": 0.03, "Au": -0.78, "Zn": 0.35}, "mean_basin_volumes_Å3": {"Cu": 12.2, "Au": 19.5, "Zn": 11.9}}, "structure": {"cell": {"a": 8.276, "b": 3.704, "c": 5.962, "beta": 132.07}, "sites": [["Cu", "4i", 0.1954, 0, 0.5954], ["Au", "2a", 0, 0, 0], ["Zn", "4i", 0.4109, 0, 0.2199]], "relaxed_in": "r²SCAN", "starting_structure": "a calculated one from the Alexandria database"}, "ground_state": {"method": "r²SCAN", "program": "our DFT code", "energy_above_hull_meV_per_atom": 8, "magnetic_order": "none"}, "run_times": {"this_property": ["Our DFT code, r²SCAN single point with Bader charges (5 atoms, 1,296 k-points): 39 s on 4 vCPUs (AMD EPYC)."]}}